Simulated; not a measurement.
{"material": "amorphous Ge₃₅S₆₅", "family": "selector and phase-change alloys", "design": {"base": "Ge", "second": "S", "second_percent": 65, "third": null, "third_percent": 0, "fourth": null, "fourth_percent": 0}, "nominal_atomic_percent": {"Ge": 35.0, "S": 65.0}, "method": "A learned potential (a NEP) cooled 6 melts of about 100 atoms (starting temperature 1200 K) at 0.7 K/ps, under 0.3 GPa, and another, PET-MAD, annealed them. r²SCAN+rVV10 then relaxed each glass's atoms and volume at 0 K. The melts were cooled under a load, which was chosen to bring six trial glasses near their measured densities. So fast a quench leaves more disorder than a real glass has, and the composition may really crystallise or unmix. VASP then calculated the cells in r²SCAN+rVV10 at one k-point, without spin. A cell counts as relaxed if no force is over 0.15 eV/Å. A learned potential proposes how the ions follow a strain or a field, and directions in which it slides are pinned. That can leave one cell's modulus a fifth too high. The moduli are Voigt's averages, an upper bound. Neighbours are counted within 0.4 Å of the sum of their covalent radii but not across four-membered rings, and their means are over the atoms. The mean bond length averages each kind of bond's median. The formation energy is from the elements' crystals and molecules, whose runs had their own cutoff and k-meshes, with no correction. The electrons' responses are plain r²SCAN's. The spectrum is of independent electrons on a finer mesh, with the empty bands raised by HSE06's shift. Tauc's line is fitted where α is 100,000 to 400,000 per cm. The index is at 1550 nm, from that spectrum alone. The index leaves out the defects' absorption, below the Tauc gap or under 0.25 eV in r²SCAN. A nearly gapless cell's index can be a fifth from the others'.", "check_against_measurements": {"summary": "Against measurements on chalcogenide films and glasses, this method's mean error, and its root-mean-square error in a change, were: density 3% low and 4% (32 cases, and 1 with no value); Young's modulus 14% low and 20% (32 cases); index 7% high and 11% (18 cases); dielectric constant κ 4% high and 24% (8 cases, and 2 with no value); Tauc gap 22% low and 29% (27 cases). Over amorphous materials of all sorts, they were 1% high and 2% for 50 bond lengths, and 1% high and 13% for 53 coordination numbers. Between like materials the Tauc gap did no better than predicting no change. There were too few cases to judge dielectric constant κ. No formation energy or thermal conductivity was compared.", "properties": {"density": {"bar": "met", "least_change_taken_as_resolved": "10%"}, "Young's modulus": {"bar": "missed, with an error in a change of 20%, against a bar of 13% and 44% for predicting no change", "least_change_taken_as_resolved": "22%"}, "refractive index": {"bar": "missed, with an error in a change of 11%, against a bar of 3.5% and 22% for predicting no change", "least_change_taken_as_resolved": "13%"}, "mean bond length": {"bar": "missed, with an error in a change of 2.7% among films, against a bar of 2% and 22% for predicting no change", "least_change_taken_as_resolved": "4%"}, "mean coordination number": {"bar": "missed, with an error in a change of 13% (15% among films), against a bar of 10% and 69% for predicting no change", "least_change_taken_as_resolved": "17%"}}, "failed": {"Tauc gap, between like materials": "an error in a change of 29%, against a bar of 9% and 24% for predicting no change"}}, "remarks": ["Tauc's line is fitted to the cells' mean r²SCAN spectrum of independent electrons, raised by that much, where α is 100,000 to 400,000 cm⁻¹."], "density_g_per_cm3": {"mean": 2.768, "standard_error": 0.025, "cells": 6}, "youngs_modulus_gpa": {"mean": 18.637, "standard_error": 0.744, "cells": 6}, "refractive_index": {"mean": 2.127, "standard_error": 0.016, "cells": 4}, "static_dielectric_constant": {"mean": 6.979, "standard_error": 0.119, "cells": 4}, "tauc_gap_ev": {"mean": 2.383, "standard_error": 0.079, "cells": 4}, "mean_coordination": {"mean": 2.667, "standard_error": 0.01, "cells": 6}, "mean_bond_length_angstrom": {"mean": 2.239, "standard_error": 0.001, "cells": 6}, "formation_energy_ev_per_atom": {"mean": -0.278, "standard_error": 0.004, "cells": 6}, "reuss_lower_bound_on_youngs_modulus_gpa": 15.748, "neighbours": {"Ge": {"Ge": {"number": 0.057, "median_distance_angstrom": 2.505}, "S": {"number": 3.762, "median_distance_angstrom": 2.238}}, "S": {"Ge": {"number": 2.026, "median_distance_angstrom": 2.238}, "S": {"number": 0.021, "median_distance_angstrom": 2.052}}}, "spectrum": {"note": "Near and below the gap it includes the defect states that so fast a quench leaves.", "photon_energy_ev": [1.4, 1.9, 2.4, 2.9, 3.4, 3.9, 4.4, 4.9, 5.4], "epsilon_2": [0.0, 0.0, 0.169, 0.477, 1.173, 2.43, 3.596, 3.885, 4.57]}, "notes_on_the_results": {"remarks": ["HSE06's highest filled and lowest empty levels at Γ, which may be a defect's, lie 2.03, 2.03, 2.30, 2.08 eV apart in the cells. It puts the six levels on each side of the gap 0.66 eV further apart, on average, than r²SCAN does.", "The cells' own indices are 2.141, 2.084, 2.125, 2.157, and those cells' mean density is 2.755 g/cm³."]}, "run_times": ["melt and quench on a learned NEP in LAMMPS, and an anneal on PET-MAD-S 1.6, 6 runs (100 atoms): 862 to 2,202 s each on 4 vCPUs (AMD EPYC, Intel Xeon).", "r²SCAN+rVV10 relaxation in VASP, 6 runs (100 atoms): 244 to 1,373 s each on 16 vCPUs (AMD EPYC, Intel Xeon).", "r²SCAN response to a field in VASP, 4 runs (100 atoms): 1,299 to 2,143 s each on 16 vCPUs (AMD EPYC, Intel Xeon).", "r²SCAN+rVV10 force constants in VASP, 4 runs (100 atoms): 427 to 1,240 s each on 16 vCPUs (AMD EPYC, Intel Xeon).", "r²SCAN+rVV10 elastic constants in VASP, 6 runs (100 atoms): 688 to 1,077 s each on 16 vCPUs (AMD EPYC, Intel Xeon).", "HSE06 levels in VASP, 4 runs (100 atoms): 141 to 526 s each on 16 vCPUs (AMD EPYC, Intel Xeon).", "r²SCAN optical spectrum in VASP, 4 runs (100 atoms): 365 to 1,320 s each on 16 vCPUs (AMD EPYC, Intel Xeon)."]}